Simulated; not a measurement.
{"formula": "Sr3P6O6N8", "space_group": "P-3", "property": "elastic stiffness", "method": {"name": "r²SCAN, from the stresses under strains of about 1% with the atoms relaxed, at 0 K", "program": "dft", "known_error": "In our tests of r²SCAN on semiconductors and insulators without moments, the bulk modulus was typically 6% from the measured one (167 crystals), and the shear modulus 4%, mostly too high (57)."}, "notes": ["The constants are the independent ones, in Voigt's notation, with x along a and y in the plane of a and b.", "The first three moduli are a polycrystal's, as Hill's means of Reuss's and Voigt's bounds, and they give the sound speeds and the Debye temperature. The hydrostatic bulk modulus is a single crystal's, in the limit of zero pressure. The minimum conductivity is Cahill's estimate of what vibrations alone would carry in the same solid fully disordered, at high temperature, and isn't the crystal's.", "An elastically stable crystal can still have unstable vibrations.", "The remaining notes are on the crystal's structure and ground state.", "The gap in r²SCAN is typically 20 to 30% too narrow, by our tests."], "structure": {"cell": {"a": 7.312, "c": 6.031}, "sites": [["Sr", "1a", 0, 0, 0], ["Sr", "2d", "1/3", "2/3", 0.1158], ["P", "6g", 0.176, 0.3982, 0.6104], ["O", "6g", 0.0739, 0.3641, 0.8387], ["N", "2d", "1/3", "2/3", 0.58], ["N", "6g", 0.0275, 0.3302, 0.3942]], "relaxed_in": "r²SCAN", "starting_structure": "a measured one from the Crystallography Open Database"}, "values": {"bulk_modulus_GPa": 95.5, "shear_modulus_GPa": 57.3, "young_modulus_GPa": 143, "poisson_ratio": 0.25, "elastically_stable": true, "elastic_constants_GPa": {"C11": 220, "C12": 74.2, "C13": 36.9, "C33": 150, "C44": 46.4, "C14": 19.9, "C15": -8.0}, "density_g_per_cm3": 3.91, "hydrostatic_bulk_modulus_GPa": 92.6, "bulk_modulus_bounds_GPa": [92.6, 98.3], "shear_modulus_bounds_GPa": [52.1, 62.5], "universal_anisotropy_index": 1.1, "bulk_over_shear_modulus": 1.67, "young_moduli_along_x_y_z_GPa": [172, 172, 141], "linear_compressibilities_along_x_y_z_per_TPa": [2.74, 2.74, 5.32], "longitudinal_sound_speed_km_per_s": 6.63, "transverse_sound_speed_km_per_s": 3.83, "mean_sound_speed_km_per_s": 4.25, "debye_temperature_K": 551, "minimum_lattice_thermal_conductivity_W_per_m_K": 1.5}, "ground_state": {"method": "r²SCAN", "program": "dft", "energy_above_hull_meV_per_atom": 0, "magnetic_order": "none"}, "run_times": {"this_property": ["r²SCAN relaxation in a fixed cell for the elastic constants, 5 runs (23 atoms, 80 k-points): from 7 s (2 steps) to 23 s (5 steps) on 16 vCPUs (AMD EPYC), summing to 92 s."]}}